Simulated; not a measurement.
{"material": "amorphous SiO₂/largely crystalline HfO₂ with an oxide layer of 75% La and 25% Ba", "family": "dipole layers between amorphous silica and largely crystalline hafnia", "design": {"dopant": "La", "codopant": "Ba", "share": 25}, "added_cations_1e14_per_cm2": {"Ba": 1.81, "La": 5.44}, "method": "Learned potentials made this structure. NEP89 quenched the two films, and PET-MAD relaxed them, and then, with every mass set to 25 u, melted the middle of the stack at 5000 K, held it at 3200 K for 4.5 ps, cooled it to 1400 K in 9 ps and then to 100 K, and relaxed it. r²SCAN at 500 eV (PAW, Γ point, dipole correction) then relaxed it for up to 12 steps, towards 0.12 eV/Å. Atoms tagged 0 stayed where the potentials put them, and those tagged 2 moved as one body. The undoped stacks' and crystalline oxides' values were calculated beforehand in the DFT code, with the same PAW files. A threshold shift is the vacuum step of a blank, which is the same stack with a layer of HfO₂, less this stack's.", "check_against_measurements": "This method missed its check: for six elements, differences between mean shifts were 0.32 V off, where 0.25 was allowed and predicting no change gives 0.44. That supports a large change's direction, and not its size. The other quantities are unchecked. No measured shift was compared for Ba.", "limits": "There is no silicon channel, gate metal or fixed charge, and the layer was put at the interface by hand. The potentials have no explicit long-range electrostatics. PET-MAD's energies favour large dipoles more than r²SCAN's do, so it probably exaggerates differences between layers. The slab's free faces can set its gap. The melt's height is fixed by an assumed volume for each oxide, which the added thickness mostly repeats.", "note": "This is one small glass. Its step scatters from glass to glass by 0.6 to 1.2 V, depending on the layer, so only the mean of many is a prediction. A state's shares are as the DFT code divides it among the atoms, and another division would give other shares.", "zero_of_the_shifts": "The blank only adds HfO₂ to HfO₂, which should shift nothing, yet its vacuum step lies 0.26 ± 0.05 V from that of the stack with no layer, for an unknown cause. So the zero of these shifts is unsure by about that much, and those from the blank were mostly more negative than the measured ones.", "threshold_shift_of_all_cells_V": {"mean": -0.888, "standard_error": 0.074, "cells": 128, "mean_from_the_stack_with_no_layer": -0.624}, "r2SCAN": {"vacuum_step_hafnia_less_silica_eV": -0.876, "slab_gap_eV": 4.495, "highest_filled_state_shares": {"Si": 0.0, "O": 0.95, "Hf": 0.04, "Ba": 0.0, "La": 0.0}, "lowest_empty_state_shares": {"Si": 0.05, "O": 0.52, "Hf": 0.15, "Ba": 0.09, "La": 0.2}, "threshold_shift_V": -0.74, "largest_force_left_eV_per_angstrom": 0.108, "dopants": {"Ba": {"effective_coordination_number": 4.42, "oxygen_bond_angstrom": 2.688, "share_of_its_oxygens_on_Si": 0.6, "share_of_its_oxygens_on_Hf": 0.4}, "La": {"effective_coordination_number": 5.44, "oxygen_bond_angstrom": 2.39, "share_of_its_oxygens_on_Si": 0.48, "share_of_its_oxygens_on_Hf": 0.55}}, "Si_O_Si_bridges": 41, "oxygens_on_one_Si": 14, "O_O_bonds": 0}, "structure_from_the_learned_potentials": {"cell_angstrom": [10.5, 10.5, 29.0], "elements": "Si O Si O O O O O O Si O O O O Si Si O Si O Si O O O O Si O Si Si O O Si O O Si Si Si O O O Si O Si O O O Si Si Si Si O O O O O O O O O O O Si Si O O Si O O Si O O O O Hf O O O O O O O O O O O Hf Hf Hf O Hf O O O O O Hf Hf O O Hf O Hf O O O Hf O O O O Hf Hf O O Hf O O O O Hf Hf O O Hf Hf O O Hf O O Hf O O O Hf Hf O O O Hf O Hf O Hf O O Ba O O O O O La La La O Ba O O La La La O O", "tags": "1110101011001010111000011000011000001001101011011110011011100010000111001111212221121112122211122121222212112221222121112112111221111221122122221111111111111111111", "positions_angstrom": [[6.708, 9.09, 10.542], [3.548, 9.388, 13.184], [4.774, 10.356, 12.764], [9.895, 1.526, 6.031], [7.8, 3.721, 12.708], [2.95, 8.216, 5.308], [5.69, 8.267, 9.651], [3.954, 6.67, 8.733], [0.087, 0.795, 10.136], [9.912, 1.166, 11.608], [7.539, 0.433, 5.262], [5.524, 9.154, 5.233], [1.238, 7.235, 11.75], [8.316, 4.594, 7.674], [5.791, 7.588, 16.718], [4.426, 3.384, 8.556], [3.4, 3.396, 12.533], [7.252, 4.485, 8.903], [5.128, 4.084, 14.653], [0.412, 2.685, 6.573], [1.203, 8.597, 7.22], [1.874, 0.763, 8.198], [1.94, 2.366, 6.157], [7.225, 5.843, 9.791], [8.05, 6.555, 11.003], [10.326, 4.081, 6.008], [7.068, 9.426, 5.704], [8.041, 10.284, 8.303], [0.317, 2.795, 8.202], [8.036, 8.19, 10.794], [3.612, 3.804, 14.153], [9.375, 7.399, 7.254], [2.1, 6.208, 6.803], [9.219, 7.242, 5.636], [4.06, 9.236, 5.963], [2.875, 1.327, 7.008], [7.868, 3.12, 15.924], [3.12, 4.274, 8.228], [8.546, 5.795, 5.311], [8.292, 2.927, 11.456], [4.01, 0.946, 11.748], [1.636, 7.568, 6.03], [10.019, 2.848, 11.633], [5.764, 4.244, 8.203], [7.757, 3.343, 9.982], [3.53, 2.424, 11.241], [8.265, 1.59, 6.139], [4.238, 8.244, 8.966], [0.512, 6.751, 10.408], [4.557, 3.012, 10.139], [7.364, 10.324, 9.738], [0.289, 7.352, 5.104], [3.415, 0.221, 5.964], [9.607, 6.014, 10.835], [3.167, 8.981, 9.87], [9.588, 9.929, 7.967], [7.429, 6.482, 12.463], [5.979, 9.573, 11.903], [3.698, 0.329, 16.473], [7.849, 1.303, 7.718], [10.303, 8.498, 8.017], [2.657, 5.803, 8.277], [1.438, 5.892, 9.378], [7.112, 9.356, 7.336], [8.732, 4.411, 6.13], [4.313, 8.902, 7.514], [8.168, 8.371, 5.102], [1.074, 1.748, 9.228], [2.112, 2.281, 10.399], [0.108, 8.124, 9.569], [4.19, 2.051, 7.654], [7.878, 3.098, 5.637], [2.075, 1.722, 16.456], [6.057, 6.455, 17.949], [0.66, 6.051, 20.272], [3.29, 2.437, 15.01], [0.62, 4.383, 23.897], [2.091, 6.193, 18.143], [4.122, 4.384, 23.897], [0.621, 9.632, 23.898], [9.373, 1.974, 21.888], [0.628, 0.286, 16.551], [9.58, 6.111, 18.245], [7.622, 9.631, 23.897], [7.645, 10.146, 18.388], [9.345, 1.887, 16.442], [5.87, 7.352, 19.84], [4.123, 9.632, 23.897], [2.396, 7.476, 19.722], [5.872, 9.949, 22.078], [5.87, 1.976, 21.888], [9.373, 9.949, 22.077], [0.42, 2.585, 15.383], [5.846, 8.986, 17.586], [0.625, 4.851, 18.615], [2.371, 8.482, 23.468], [4.118, 7.192, 23.835], [4.059, 3.417, 19.773], [9.373, 3.232, 23.47], [9.321, 0.949, 18.31], [4.122, 5.817, 22.367], [7.624, 4.383, 23.898], [7.624, 7.19, 23.838], [4.123, 1.942, 23.844], [9.317, 7.472, 19.728], [2.372, 4.701, 22.079], [2.311, 8.937, 18.139], [2.09, 3.414, 17.77], [9.373, 4.696, 22.075], [5.872, 3.232, 23.471], [9.373, 8.481, 23.468], [7.653, 0.8, 20.184], [0.622, 7.19, 23.841], [4.124, 0.57, 22.372], [2.366, 7.228, 21.884], [4.123, 6.142, 20.136], [0.623, 1.941, 23.843], [0.647, 3.413, 20.075], [5.804, 2.331, 19.693], [0.572, 10.054, 18.583], [2.374, 1.979, 21.889], [4.118, 0.868, 20.197], [9.358, 2.258, 19.849], [2.372, 3.234, 23.472], [7.895, 0.374, 16.258], [0.617, 8.544, 19.995], [2.405, 2.352, 19.862], [5.873, 4.7, 22.079], [5.873, 7.225, 21.886], [4.053, 10.193, 18.434], [7.607, 6.132, 20.218], [9.718, 3.364, 17.955], [7.622, 3.325, 19.758], [7.623, 0.567, 22.37], [0.622, 5.819, 22.368], [0.533, 0.816, 20.24], [5.856, 0.864, 18.266], [7.622, 1.94, 23.84], [0.624, 0.569, 22.371], [4.31, 7.137, 16.295], [7.624, 5.816, 22.368], [9.375, 7.225, 21.886], [5.872, 8.482, 23.467], [2.373, 9.953, 22.08], [9.503, 5.504, 14.746], [2.414, 8.417, 15.459], [5.733, 3.418, 17.817], [2.309, 0.964, 18.429], [5.662, 0.453, 13.956], [0.006, 0.156, 12.671], [9.369, 8.933, 18.189], [0.349, 4.335, 13.712], [7.74, 4.706, 17.88], [3.997, 4.957, 17.657], [7.469, 8.625, 19.757], [7.889, 9.334, 13.998], [4.229, 8.625, 19.756], [8.269, 1.267, 11.646], [5.757, 1.786, 15.858], [7.254, 5.242, 14.327], [1.836, 9.452, 11.5], [2.522, 4.93, 14.498], [6.906, 7.467, 15.582]]}, "structure_after_r2SCAN": {"cell_angstrom": [10.5, 10.5, 29.0], "elements": "Si O Si O O O O O O Si O O O O Si Si O Si O Si O O O O Si O Si Si O O Si O O Si Si Si O O O Si O Si O O O Si Si Si Si O O O O O O O O O O O Si Si O O Si O O Si O O O O Hf O O O O O O O O O O O Hf Hf Hf O Hf O O O O O Hf Hf O O Hf O Hf O O O Hf O O O O Hf Hf O O Hf O O O O Hf Hf O O Hf Hf O O Hf O O Hf O O O Hf Hf O O O Hf O Hf O Hf O O Ba O O O O O La La La O Ba O O La La La O O", "tags": "1110101011001010111000011000011000001001101011011110011011100010000111001111212221121112122211122121222212112221222121112112111221111221122122221111111111111111111", "positions_angstrom": [[6.708, 9.077, 10.487], [3.458, 9.369, 13.046], [4.687, 10.329, 12.644], [9.895, 1.526, 6.031], [7.648, 3.73, 12.586], [2.95, 8.216, 5.308], [5.751, 8.219, 9.567], [3.954, 6.67, 8.733], [0.046, 0.806, 10.116], [9.893, 1.188, 11.6], [7.539, 0.433, 5.262], [5.524, 9.154, 5.233], [1.178, 7.212, 11.761], [8.316, 4.594, 7.674], [5.41, 7.631, 16.46], [4.426, 3.384, 8.556], [3.274, 3.48, 12.428], [7.248, 4.457, 8.887], [4.834, 4.217, 14.626], [0.412, 2.685, 6.573], [1.203, 8.597, 7.22], [1.874, 0.763, 8.198], [1.94, 2.366, 6.157], [7.223, 5.805, 9.78], [8.04, 6.57, 10.954], [10.326, 4.081, 6.008], [7.068, 9.426, 5.704], [8.041, 10.284, 8.303], [0.317, 2.795, 8.202], [8.059, 8.196, 10.7], [3.364, 3.875, 14.041], [9.375, 7.399, 7.254], [2.1, 6.208, 6.803], [9.219, 7.242, 5.636], [4.06, 9.236, 5.963], [2.875, 1.327, 7.008], [7.502, 3.2, 15.711], [3.12, 4.274, 8.228], [8.546, 5.795, 5.311], [8.211, 2.886, 11.405], [3.937, 0.978, 11.693], [1.636, 7.568, 6.03], [9.933, 2.871, 11.576], [5.764, 4.244, 8.203], [7.719, 3.263, 9.909], [3.469, 2.452, 11.196], [8.265, 1.59, 6.139], [4.27, 8.233, 8.958], [0.497, 6.726, 10.399], [4.539, 3.026, 10.135], [7.346, 10.347, 9.728], [0.289, 7.352, 5.104], [3.415, 0.221, 5.964], [9.591, 5.989, 10.812], [3.242, 8.987, 9.89], [9.588, 9.929, 7.967], [7.405, 6.554, 12.4], [5.903, 9.539, 11.808], [3.298, 0.327, 16.215], [7.849, 1.303, 7.718], [10.303, 8.498, 8.017], [2.657, 5.803, 8.277], [1.441, 5.877, 9.384], [7.112, 9.356, 7.336], [8.732, 4.411, 6.13], [4.313, 8.902, 7.514], [8.168, 8.371, 5.102], [1.051, 1.74, 9.213], [2.062, 2.308, 10.366], [0.116, 8.106, 9.561], [4.19, 2.051, 7.654], [7.878, 3.098, 5.637], [1.7, 1.749, 16.201], [5.61, 6.495, 17.692], [0.282, 6.111, 20.003], [3.029, 2.495, 14.852], [0.222, 4.452, 23.634], [1.728, 6.221, 17.878], [3.723, 4.452, 23.634], [0.223, 9.701, 23.634], [8.975, 2.042, 21.624], [0.251, 0.31, 16.286], [9.201, 6.175, 17.994], [7.223, 9.7, 23.633], [7.264, 10.204, 18.156], [8.988, 1.979, 16.208], [5.459, 7.384, 19.588], [3.724, 9.7, 23.634], [2.017, 7.506, 19.458], [5.474, 10.018, 21.814], [5.472, 2.045, 21.625], [8.974, 10.017, 21.813], [0.079, 2.633, 15.128], [5.478, 9.05, 17.276], [0.244, 4.91, 18.352], [1.972, 8.55, 23.205], [3.72, 7.26, 23.572], [3.647, 3.48, 19.53], [8.974, 3.301, 23.207], [8.961, 1.001, 18.06], [3.724, 5.885, 22.104], [7.225, 4.451, 23.635], [7.226, 7.259, 23.574], [3.725, 2.01, 23.581], [8.924, 7.532, 19.466], [1.973, 4.769, 21.816], [1.926, 8.975, 17.896], [1.689, 3.449, 17.496], [8.974, 4.765, 21.812], [5.474, 3.3, 23.208], [8.974, 8.549, 23.205], [7.286, 0.837, 19.93], [0.223, 7.259, 23.578], [3.725, 0.638, 22.108], [1.968, 7.296, 21.62], [3.721, 6.212, 19.907], [0.224, 2.01, 23.58], [0.257, 3.481, 19.822], [5.379, 2.404, 19.443], [0.187, 10.101, 18.335], [1.975, 2.048, 21.626], [3.713, 0.928, 19.935], [8.982, 2.312, 19.595], [1.973, 3.302, 23.209], [7.547, 0.454, 16.054], [0.226, 8.596, 19.732], [2.01, 2.414, 19.599], [5.475, 4.768, 21.816], [5.474, 7.293, 21.622], [3.665, 10.239, 18.178], [7.212, 6.174, 19.947], [9.333, 3.427, 17.711], [7.228, 3.353, 19.527], [7.225, 0.635, 22.107], [0.223, 5.887, 22.104], [0.152, 0.877, 19.982], [5.464, 0.911, 18.032], [7.224, 2.009, 23.576], [0.225, 0.638, 22.108], [3.94, 7.219, 15.975], [7.226, 5.884, 22.105], [8.977, 7.293, 21.622], [5.473, 8.55, 23.204], [1.975, 10.021, 21.817], [9.255, 5.594, 14.66], [2.042, 8.56, 15.244], [5.328, 3.479, 17.598], [1.918, 1.008, 18.163], [5.545, 0.426, 13.844], [0.059, 0.224, 12.659], [8.978, 8.987, 17.938], [0.11, 4.52, 13.546], [7.33, 4.776, 17.717], [3.584, 4.997, 17.195], [7.062, 8.661, 19.48], [7.716, 9.312, 13.984], [3.859, 8.679, 19.474], [8.247, 1.234, 11.67], [5.441, 1.81, 15.695], [7.008, 5.261, 14.19], [1.774, 9.445, 11.416], [2.264, 4.98, 14.42], [6.587, 7.44, 15.39]]}, "run_times": ["melt and quench of 2 cells with the learned potential PET-MAD, 64 runs (163 atoms): 2,052 to 6,384 s each on 4 vCPUs (AMD EPYC, Intel Xeon).", "r²SCAN relaxation, 128 runs (163 atoms): 150 to 1,364 s each on 16 vCPUs (AMD EPYC, Intel Xeon).", "HSE06 single point, 4 runs (163 atoms): 572 to 714 s each on 16 vCPUs (AMD EPYC)."]}